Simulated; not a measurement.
{"formula": "LaMg6Sn2", "space_group": "P4/mmm", "property": "relaxed structure and formation energy", "method": {"name": "r²SCAN", "program": "dft", "known_error": "On alloys and other crystals with few anions or none in our tests, it missed measured formation enthalpies by 0.05 eV per atom and volumes by 1.5% on average. Its competing phases and elements may have used any of our builds. Put on one zero, their energies agreed within 0.13 meV per atom in nine of ten, but about one magnetic run in fifty ended in another state."}, "notes": ["A learned potential took the relaxation's first steps, and DFT finished it. No distortion of lower symmetry was looked for, except any that an order of spins or orbitals brings, so the crystal may be unstable against one.", "The values with spin–orbit coupling rest on a further run, with no atom moved. All the others leave it out.", "The hull is built from a list of measured and predicted phases of these elements, in the same method. Most of those were relaxed by a learned potential and then loosely by DFT, which in a few left the potential's cell as it was.", "The states at the Fermi level are averaged over about 0.1 eV.", "A label such as Mg1 counts that element's sites, in the structure's order.", "The formation energy is relative to double hcp La, hcp Mg and grey Sn.", "Our list of phases has no other structure of this formula, so none was compared.", "r²SCAN puts grey tin, the reference for Sn, about 0.1 eV per atom too far below white tin, the metal (against the real difference in Mehl et al., arXiv:2010.07168). So a metal's formation energy can be about 0.1 eV too high for each Sn atom, as our fit to measured intermetallics also finds, with a wide scatter. That changes its energy above the hull only where elemental Sn is a competing phase."], "structure": {"cell": {"a": 4.528, "c": 10.937}, "sites": [["La", "1a", 0, 0, 0], ["Mg", "1b", 0, 0, 0.5], ["Mg", "1d", 0.5, 0.5, 0.5], ["Mg", "4i", 0, 0.5, 0.2957], ["Sn", "2h", 0.5, 0.5, 0.1308]], "relaxed_in": "r²SCAN", "before_relaxation": {"source": "a calculated one from the Alexandria database", "space_group": "P4/mmm", "cell": {"a": 4.536, "c": 11.009}, "sites": [["La", "1a", 0, 0, 0], ["Mg", "1b", 0, 0, 0.5], ["Mg", "1d", 0.5, 0.5, 0.5], ["Mg", "4i", 0, 0.5, 0.2969], ["Sn", "2h", 0.5, 0.5, 0.1305]]}}, "values": {"formation_energy_eV_per_atom": -0.29, "energy_above_hull_meV_per_atom": 48, "cohesive_energy_eV_per_atom": 2.59, "band_gap_eV": 0.0, "states_at_fermi_level_per_eV_per_atom": 0.35, "unenhanced_sommerfeld_coefficient_mJ_per_K2_per_mol_of_atoms": 0.82, "density_g_per_cm3": 3.87, "volume_Å3_per_atom": 24.92, "magnetic_order": "none", "formation_energy_with_spin_orbit_eV_per_atom": -0.291, "band_gap_with_spin_orbit_eV": 0.0, "states_at_fermi_level_with_spin_orbit_per_eV_per_atom": 0.35, "dimensions_of_bonding": 3, "is_polar": false, "nearest_neighbours_Å": {"Sn–Sn": 2.86, "Mg–Sn": 2.89, "Mg–Mg": 3.18, "La–Sn": 3.51}, "neighbours": {"La": "8 Sn at 3.51 Å and 8 Mg at 3.95 Å", "Mg1": "12 Mg (8 at 3.18 and 4 at 3.20 Å) [cuboctahedron]", "Mg2": "12 Mg (8 at 3.18 and 4 at 3.20 Å) [cuboctahedron]", "Mg3": "2 Sn at 2.89 Å, 8 Mg (4 at 3.18 and 4 at 3.20 Å) and 2 La at 3.95 Å", "Sn": "1 Sn at 2.86 Å, 4 Mg at 2.89 Å and 4 La at 3.51 Å"}, "lowest_mixture_of_other_formulas": [{"formula": "La4Mg7Sn6", "space_group": "C2/m", "share_of_atoms": 0.472, "formation_energy_eV_per_atom": -0.622, "structure_is_by_analogy": true}, {"formula": "Mg", "share_of_atoms": 0.361}, {"formula": "Mg2Sn", "space_group": "Fm-3m", "share_of_atoms": 0.167, "formation_energy_eV_per_atom": -0.26, "structure_is_from": "the Materials Project"}], "energy_above_that_mixture_meV_per_atom": 48}, "notes_on_the_results": {"notes": ["The relaxed crystal is itself among the listed phases, one from Alexandria.", "No moments survive from a start with parallel spins."]}, "run_times": {"relaxation_and_ground_state": ["The learned potential PET-MAD, first guess at the structure, which DFT may not use (9 atoms): 15 s on 4 vCPUs (AMD EPYC).", "r²SCAN single point, 4 runs (9 atoms): from 4 s (144 k-points, light settings) to 23 s (384 k-points) on 4 vCPUs, summing to 48 s.", "r²SCAN relaxation (9 atoms, 192 k-points, 4 steps): 11 s on 4 vCPUs (Intel Xeon 6975P-C).", "r²SCAN single point with band energies (9 atoms, 196 k-points, bands at 121 k-points): 15 s on 4 vCPUs (AMD EPYC).", "r²SCAN single point with density of states (9 atoms, 147 k-points, 1,176-point k-mesh for the density of states): 11 s on 16 vCPUs (Intel Xeon Platinum 8259CL).", "r²SCAN+SOC single point with density of states (9 atoms, 147 k-points, 1,176-point k-mesh for the density of states): 3 s on one H100 GPU.", "Together these used 8.9 vCPU-minutes and 3 s of an H100."]}}